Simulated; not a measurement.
{"formula": "NiScON", "space_group": "P4/mmm", "property": "infrared spectrum", "method": {"name": "r²SCAN, from the harmonic vibrations at Γ and the Born charges, with those charges from Berry phases, and with the electronic permittivity in PBEsol+U (U = 6.2 eV on Ni)", "program": "dft", "known_error": "In our tests of r²SCAN on 200 measured infrared and Raman lines of 41 crystals, half of the frequencies were within 1.6% and nine in ten within 7%, soft ones worst, but no intensity was compared with a measurement; none of those tests was on a magnet."}, "notes": ["Only a few kinds of bond are examined in naming a mode's motion, so it may also stretch others.", "The magnetic order has less symmetry than the atoms, and the modes are averaged over its domains, so any splitting that it causes is left out.", "The lines are at their harmonic, transverse frequencies. Stability away from Γ wasn't calculated. Intensities are areas, averaged over directions and for a mole of the formula as it's written. A relative one has the largest as 100. Brackets give the direction of the field that is absorbed. Only the main shares of the kinetic energy are given.", "The remaining notes are on the crystal's structure and ground state.", "r²SCAN can choose the wrong magnetic order, or give one to a crystal that really has none."], "caution": "Some of these results are doubtful; see the notes after them.", "values": {"infrared_active_lines": 6, "strongest_line_cm-1": 410, "its_intensity_km_per_mol": 2015, "total_intensity_km_per_mol": 5140, "highest_polar_longitudinal_frequency_cm-1": 644, "lines": [{"frequency_cm-1": 164, "symmetry": "Eu (⊥ c)", "relative_intensity": 0, "raman_active": false, "kinetic_energy": "Ni 51%, Sc 43%"}, {"frequency_cm-1": 268, "symmetry": "A2u (∥ c)", "relative_intensity": 2, "raman_active": false, "kinetic_energy": "Sc 51%, Ni 46%"}, {"frequency_cm-1": 277, "symmetry": "Eu (⊥ c)", "relative_intensity": 92, "raman_active": false, "kinetic_energy": "O 82%"}, {"frequency_cm-1": 410, "symmetry": "Eu (⊥ c)", "relative_intensity": 100, "raman_active": false, "kinetic_energy": "N 83%"}, {"frequency_cm-1": 442, "symmetry": "A2u (∥ c)", "relative_intensity": 59, "raman_active": false, "kinetic_energy": "N 62%, O 18%", "motion": "stretches Ni–N"}, {"frequency_cm-1": 557, "symmetry": "A2u (∥ c)", "relative_intensity": 3, "raman_active": false, "kinetic_energy": "O 68%, N 27%", "motion": "stretches Sc–O"}]}, "structure": {"cell": {"a": 3.103, "c": 4.241}, "sites": [["Ni", "1a", 0, 0, 0], ["Sc", "1d", 0.5, 0.5, 0.5], ["O", "1c", 0.5, 0.5, 0], ["N", "1b", 0, 0, 0.5]], "relaxed_in": "r²SCAN", "starting_structure": "a calculated one from the Open Quantum Materials Database"}, "ground_state": {"method": "r²SCAN", "program": "dft", "energy_above_hull_meV_per_atom": 252, "magnetic_order": "antiferromagnetic"}, "notes_on_the_results": {"notes": ["HSE06 gave no electronic permittivity. The response to a field didn't converge with the k-points of our usual mesh, and no finer one was run. So PBEsol stood in for HSE06, with a U of 6.2 eV on Ni. In our tests PBEsol+U's value was 8 to 34% above HSE06's in seven magnets, and 81% in one with a narrow gap, so it doesn't compare well with another crystal's in HSE06.", "By symmetry, the optical modes are 3A2u + 3Eu, seen in infrared spectra alone.", "The second strongest line, at 277 cm⁻¹, is 92% as strong as the strongest, so a small error could make them change places.", "The Born charges, as means over directions and each element's atoms, are 1.89 for Ni, 4.17 for Sc, −2.56 for O and −3.50 for N.", "The remaining notes are on the crystal's structure and ground state.", "Without a U, the gap in r²SCAN of a compound with moments on an open d shell can be several times too narrow."]}, "run_times": {"this_property": ["r²SCAN finite-difference Γ-point phonons with their ground state (8 atoms, 432 k-points, spin-polarised): 1.8 min on 16 vCPUs (AMD EPYC).", "r²SCAN single point with Berry-phase polarisation, 3 runs (8 atoms, 588 k-points, spin-polarised): 20 to 31 s each on 4 vCPUs (AMD EPYC), summing to 81 s.", "r²SCAN single point with Berry-phase polarisation, 6 runs (8 atoms, 588 k-points, spin-polarised): 14 to 32 s each on 16 vCPUs (AMD EPYC), summing to 2.0 min.", "HSE06 single point (8 atoms, 96 k-points, spin-polarised): 14 s on 16 vCPUs (AMD EPYC).", "HSE06 DFPT permittivity and Born charges with their ground state (8 atoms, 96 k-points, spin-polarised): 17 min on 16 vCPUs (AMD EPYC).", "PBEsol+U single point (8 atoms, 120 k-points, spin-polarised): 8 s on 4 vCPUs (AMD EPYC).", "PBEsol+U single point (8 atoms, 432 k-points, spin-polarised): 7 s on 4 vCPUs (AMD EPYC).", "PBEsol+U single point with band energies (8 atoms, 432 k-points, bands at 247 k-points, spin-polarised): 8 s on 16 vCPUs (AMD EPYC).", "PBEsol+U single point with band energies (8 atoms, 432 k-points, bands at 4 k-points, spin-polarised): 12 s on 4 vCPUs (AMD EPYC).", "PBEsol+U DFPT permittivity and Born charges with their ground state (8 atoms, 250 k-points, 1,458-point k-mesh for the density and further k-points of its own for the field's response, spin-polarised): 2.6 min on 16 vCPUs (AMD EPYC).", "Together these used 6.5 vCPU-hours."]}}